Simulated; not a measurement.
{"material": "amorphous Ta₆₁Ti₂₆Al₁₃ oxide", "family": "optical oxide films and glasses", "design": {"base": "Ta", "second": "Al", "second_percent": 13, "third": "Ti", "third_percent": 26, "fourth": null, "fourth_percent": 0}, "nominal_atomic_percent": {"Al": 4.01, "O": 69.14, "Ta": 18.83, "Ti": 8.02}, "method": "One cell of this glass, which learned potentials quenched from the melt and DFT then relaxed. One cell's values scatter about the glass's. Springs kept the hot anions from pairing. So fast a quench leaves more disorder than a real glass has, and the composition may really crystallise or unmix. VASP then calculated the cells in r²SCAN+rVV10 at one k-point, without spin. A cell counts as relaxed if no force is over 0.15 eV/Å. A learned potential proposes how the ions follow a strain or a field, and directions in which it slides are pinned. That can leave one cell's modulus a fifth too high. The moduli are Voigt's averages, an upper bound. Neighbours are counted within 1.32 times the cation's usual distance to its three nearest anions, and their means are over the cations. The mean bond length averages each kind of bond's median. The formation energy is from the elements' crystals and molecules, whose runs had their own cutoff and k-meshes, with no correction. The electrons' responses are plain r²SCAN's. The spectrum is of independent electrons on a finer mesh, with the empty bands raised by HSE06's shift. Tauc's line is fitted where α is 30,000 to 200,000 per cm, and no gap is given where it ends well below the cells' lowest transitions. The index is at 633 nm, from ε∞ in a finite field, with that spectrum's dispersion.", "check_against_measurements": {"summary": "Against measurements on dense films and bulk glasses of oxides and oxynitrides, this method's mean error, and its root-mean-square error in a change, were: density 1% low and 5% (45 cases); Young's modulus 18% low and 21% (29 cases); index 1% high and 3% (34 cases); dielectric constant κ 3% low and 37% (76 cases); Tauc gap 13% low and 23% (31 cases, and 1 with no value). Over amorphous materials of all sorts, they were 1% high and 2% for 50 bond lengths, and 1% high and 13% for 53 coordination numbers. No formation energy or thermal conductivity was compared.", "properties": {"density": {"bar": "met", "least_change_taken_as_resolved": "12%"}, "Young's modulus": {"bar": "missed, with an error in a change of 21% (23% among films), against a bar of 11% and 64% for predicting no change", "least_change_taken_as_resolved": "26%"}, "refractive index": {"bar": "missed, with an error in a change of 4.1% among films, against a bar of 3.5% and 19% for predicting no change", "least_change_taken_as_resolved": "7%"}, "dielectric constant κ": {"bar": "missed, with an error in a change of 37% (45% among films), against a bar of 15% and 90% for predicting no change", "least_change_taken_as_resolved": "57%"}, "Tauc gap": {"bar": "missed, with an error in a change of 23%, against a bar of 9% and 39% for predicting no change", "least_change_taken_as_resolved": "26%"}, "mean bond length": {"bar": "missed, with an error in a change of 2.7% among films, against a bar of 2% and 22% for predicting no change", "least_change_taken_as_resolved": "4%"}, "mean coordination number": {"bar": "missed, with an error in a change of 13% (15% among films), against a bar of 10% and 69% for predicting no change", "least_change_taken_as_resolved": "17%"}}}, "atoms_in_the_cell": {"Al": 4, "O": 67, "Ta": 18, "Ti": 8}, "density_g_per_cm3": 6.297, "youngs_modulus_gpa": 98.115, "mean_coordination": 5.333, "mean_bond_length_angstrom": 1.934, "formation_energy_ev_per_atom": -3.11, "static_dielectric_constant": 16.298, "refractive_index": 2.11, "tauc_gap_ev": 4.512, "bulk_modulus_gpa": 64.828, "shear_modulus_gpa": 39.317, "electronic_dielectric_constant": 4.264, "hse06_gap_between_levels_at_gamma_ev": 4.491, "failures": [], "structure_from_the_learned_potential": {"cubic_cell_side_angstrom": 10.86, "positions_angstrom": {"Al": [[8.276, 6.373, 3.344], [9.29, 3.506, 7.924], [1.318, 6.559, 4.546], [10.831, 4.229, 2.728]], "O": [[9.888, 4.23, 9.432], [10.144, 9.659, 4.75], [7.837, 6.16, 5.081], [10.688, 5.716, 0.438], [8.019, 4.829, 0.231], [0.623, 0.919, 5.896], [0.685, 1.816, 0.103], [3.829, 4.54, 8.482], [4.847, 6.176, 10.66], [4.154, 7.902, 5.319], [2.487, 6.844, 8.015], [1.002, 9.124, 6.964], [4.906, 10.346, 3.385], [9.342, 7.758, 3.124], [5.095, 8.055, 1.894], [10.45, 6.95, 8.874], [6.499, 9.319, 10.641], [3.235, 6.37, 2.082], [2.462, 3.017, 6.498], [10.243, 3.572, 6.421], [8.44, 10.829, 6.979], [5.435, 0.822, 1.347], [5.206, 5.967, 3.764], [6.499, 8.413, 8.053], [8.459, 5.033, 7.168], [1.332, 8.298, 4.275], [7.095, 9.971, 2.024], [3.034, 10.59, 5.008], [6.465, 0.395, 8.899], [10.104, 1.645, 8.427], [7.73, 3.221, 5.213], [2.684, 5.657, 5.138], [8.722, 8.146, 6.574], [4.561, 10.048, 7.168], [0.707, 5.943, 3.032], [1.404, 4.153, 1.571], [6.634, 9.264, 5.233], [4.686, 4.215, 1.832], [5.157, 3.994, 5.718], [8.81, 7.668, 0.38], [0.962, 8.229, 1.522], [4.953, 2.118, 7.626], [6.203, 2.987, 0.175], [8.91, 10.127, 9.738], [7.766, 6.5, 8.967], [7.381, 2.24, 2.498], [8.185, 0.226, 4.185], [9.896, 3.368, 1.36], [7.047, 6.21, 2.121], [9.763, 10.036, 1.684], [4.106, 9.515, 10.219], [2.37, 7.454, 10.557], [7.725, 2.537, 7.772], [5.693, 6.347, 6.825], [1.354, 3.1, 8.998], [2.436, 0.926, 8.398], [5.851, 1.218, 5.036], [0.276, 6.391, 6.0], [0.58, 3.21, 4.035], [1.058, 10.137, 9.998], [3.583, 2.472, 10.292], [3.324, 1.841, 2.465], [1.176, 10.679, 3.307], [9.292, 4.881, 3.5], [2.122, 5.07, 10.438], [8.436, 1.695, 10.497], [3.145, 10.038, 1.529]], "Ta": [[5.207, 6.073, 1.721], [4.505, 5.827, 5.383], [0.582, 3.706, 10.709], [6.709, 0.646, 3.271], [5.146, 9.714, 1.161], [8.011, 3.011, 0.839], [7.496, 6.796, 7.111], [8.352, 0.805, 8.69], [1.62, 6.264, 1.255], [8.398, 9.439, 0.551], [1.122, 10.079, 5.276], [4.537, 2.547, 0.972], [9.116, 6.058, 10.191], [4.784, 9.579, 5.334], [6.209, 2.592, 6.278], [3.219, 2.703, 8.223], [5.483, 9.69, 8.803], [0.775, 7.326, 7.525]], "Ti": [[8.453, 9.707, 5.597], [2.949, 0.232, 3.068], [8.877, 4.544, 5.323], [10.643, 8.923, 2.917], [2.083, 9.167, 0.187], [0.853, 2.717, 5.682], [3.411, 5.955, 9.497], [0.878, 1.077, 9.31]]}}, "structure_relaxed_by_dft": {"cubic_cell_side_angstrom": 10.832, "positions_angstrom": {"Al": [[8.175, 6.509, 3.323], [9.085, 3.712, 7.942], [1.315, 6.552, 4.53], [10.644, 4.332, 2.669]], "O": [[9.76, 4.12, 9.5], [10.162, 9.724, 4.737], [7.907, 6.217, 5.058], [10.645, 5.651, 0.447], [7.897, 4.85, 0.369], [0.66, 0.998, 5.797], [0.738, 1.769, 0.168], [3.81, 4.54, 8.44], [4.791, 6.243, 10.593], [4.147, 7.843, 5.203], [2.361, 6.801, 7.983], [0.951, 9.125, 6.986], [4.918, 10.336, 3.376], [9.273, 7.883, 3.136], [4.857, 8.071, 1.96], [10.362, 6.833, 8.858], [6.468, 9.159, 10.647], [3.205, 6.242, 2.109], [2.436, 3.053, 6.468], [10.246, 3.475, 6.674], [8.263, 0.054, 6.871], [5.441, 0.813, 1.329], [5.251, 5.858, 3.719], [6.639, 8.393, 8.041], [8.504, 5.098, 7.024], [1.35, 8.302, 4.327], [7.057, 9.918, 2.02], [3.063, 10.556, 5.009], [6.46, 0.336, 8.918], [10.247, 1.147, 8.425], [7.863, 3.232, 5.238], [2.691, 5.625, 5.071], [8.86, 8.184, 6.59], [4.592, 9.9, 7.157], [0.621, 5.998, 3.026], [1.336, 4.123, 1.653], [6.654, 9.148, 5.212], [4.835, 4.221, 1.719], [5.257, 3.977, 5.708], [8.843, 7.612, 0.398], [1.014, 8.227, 1.582], [4.98, 2.135, 7.582], [6.212, 2.873, 0.021], [8.813, 9.988, 9.711], [7.737, 6.324, 8.891], [7.327, 2.267, 2.466], [8.185, 0.198, 4.098], [9.849, 3.321, 1.339], [6.962, 6.546, 2.073], [9.776, 10.058, 1.628], [4.093, 9.453, 10.208], [2.314, 7.381, 10.543], [7.743, 2.541, 7.838], [5.716, 6.407, 6.728], [1.34, 3.049, 8.98], [2.52, 0.882, 8.332], [5.891, 1.221, 5.014], [0.238, 6.308, 5.952], [0.045, 3.584, 4.274], [1.09, 10.028, 9.999], [3.568, 2.447, 10.238], [3.38, 1.908, 2.487], [1.208, 10.683, 3.304], [9.063, 4.976, 3.301], [2.132, 4.985, 10.468], [8.482, 1.662, 10.436], [3.135, 10.135, 1.494]], "Ta": [[5.171, 6.127, 1.68], [4.521, 5.775, 5.337], [0.575, 3.639, 10.708], [6.679, 0.659, 3.248], [5.123, 9.683, 1.167], [7.971, 2.988, 0.803], [7.533, 6.846, 7.022], [8.401, 0.743, 8.681], [1.586, 6.227, 1.272], [8.367, 9.367, 0.585], [1.158, 10.058, 5.315], [4.569, 2.542, 0.924], [9.029, 6.006, 10.206], [4.792, 9.51, 5.307], [6.302, 2.574, 6.277], [3.229, 2.683, 8.183], [5.519, 9.595, 8.81], [0.657, 7.3, 7.486]], "Ti": [[8.446, 9.703, 5.557], [2.968, 0.287, 3.068], [9.074, 4.521, 5.197], [10.625, 9.002, 2.91], [2.122, 9.108, 0.229], [0.786, 2.787, 5.748], [3.348, 5.934, 9.463], [0.998, 0.987, 9.344]]}}, "run_times": ["melt and quench on the learned potential PET-MAD-S 1.6 (with VASP's single points, to correct its pressure), 6 runs (97 to 104 atoms): 5,320 to 9,472 s each on 4 vCPUs (AMD EPYC).", "r²SCAN+rVV10 relaxation in VASP, 6 runs (97 to 104 atoms): 304 to 1,358 s each on 16 vCPUs (AMD EPYC, Intel Xeon).", "r²SCAN response to a field in VASP, 4 runs (97 to 104 atoms): 630 to 1,826 s each on 16 vCPUs (AMD EPYC, Intel Xeon).", "r²SCAN+rVV10 force constants in VASP, 4 runs (97 to 104 atoms): 396 to 797 s each on 16 vCPUs (AMD EPYC, Intel Xeon).", "r²SCAN+rVV10 elastic constants in VASP, 6 runs (97 to 104 atoms): 665 to 1,776 s each on 16 vCPUs (AMD EPYC).", "HSE06 levels in VASP, 4 runs (97 to 104 atoms): 149 to 283 s each on 16 vCPUs (AMD EPYC, Intel Xeon).", "r²SCAN optical spectrum in VASP, 4 runs (97 to 104 atoms): 420 to 1,154 s each on 16 vCPUs (AMD EPYC)."]}